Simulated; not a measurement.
{"step": "Mo(acac)* → Mo* + acac*", "abbreviations": {"acac": "acetylacetonate, C5H7O2"}, "face": "Mo(110)", "about": "Part of a network of reactions for the thermal atomic layer deposition of Mo on itself. The slab was cut from the crystal at rev-vdW-DF2's lattice (a = 3.149 Å), and is 6.7 Å thick, with its lowest 50% of atoms held. In rev-vdW-DF2's tests of this slab with Cl, CO and an adatom, a finer k-mesh than the energies' moved an energy of adsorption by up to 0.03 eV (1.5%), a wider cell (where the site was the same) by 0.02 eV (0.8%), and more held layers by 0.02 eV (0.9%), where the percentages are of those energies' mean size. ", "method": "Plane-wave PAW DFT in our DFT code. rev-vdW-DF2 made the structures and vibrations, from starts that learned potentials proposed, and r²SCAN+rVV10, optB88-vdW and RPBE are single points on those structures. optB88-vdW is close kin to rev-vdW-DF2, so their agreement shows little, and RPBE has no dispersion, so it binds large fragments too weakly. A star marks what is adsorbed. Each fragment is alone in its cell on a clean face, where a film that grows is crowded and rough. Energies are electronic, with no zero-point energy unless they say so. The slab is Mo64, with its lowest 32 atoms held, in a cell of 1.12 nm² by 25 Å, with a dipole correction. Its k-mesh is 2×2 shifted for structures and 3×3 for energies, which are extrapolated from a Gaussian smearing of 0.2 eV. Each energy had a search for lower electronic states. rev-vdW-DF2's also tested for a magnet, and the other methods have spin only where it found one. Wavenumbers are with the slab held still, so by the reduced mass the stretch of a bond to one of its atoms is too low, by up to about half where that atom is much the lighter. Reactants and products are each at their lowest found, and apart, from runs that aren't among those timed here. Atoms count as bonded within 1.22 times the sum of their covalent radii plus 0.1 Å, and hollows of different stacking aren't told apart.", "search": "The learned potential PET-MAD began 32 scans, and refined the lowest, which it also tried at 24 other places. Another learned potential climbed from 32 copies of the lowest tops. A second search began from a low pose of Mo(acac)* that DFT had relaxed. DFT tried 2 of the lowest paths, and a lower one may exist. Moves between sites and conformers are taken to be faster than the step. One calculator jumped between all these structures, which is the likely cause of any warning on its trajectory's energy.", "known_errors": ["Against 15 barriers of small molecules on Ru, Rh, Ir and NiAl, derived from measurements (three are those of functionals that match molecular beams, one of them RPBE), the mean absolute error was 0.41 eV (46% of the mean size) in rev-vdW-DF2, 0.50 (55%) in r²SCAN+rVV10, 0.35 (39%) in optB88-vdW and 0.16 (18%) in RPBE. On average rev-vdW-DF2 put the 7 from the gas 0.56 eV (77%) too low, the 5 splittings on the surface 0.29 eV (31%) too low and the 3 recombinations 0.28 eV (22%) too high. In rev-vdW-DF2, 29 differences between them of over 0.2 eV (0.87 on average) were 58% off, and 86% had the right sign. So rev-vdW-DF2 missed our pass mark (0.2 eV and 25%, with differences under 50% off and 85% right in sign). RPBE met it. Trends between faces are barely tested. No measured case had a halogen, a precursor or a large ligand, or was on Mo or a silicide.", "In all 26 whole reactions that were checked against tabulated enthalpies (of metal halides, carbonyls and RuO₄), all four methods put the way from the gaseous precursor to the film too far uphill, by a mean 1.6 to 1.9 eV a molecule (47% to 57% of the mean size). Their spread doesn't show this error, and how it's shared among the steps is unknown.", "A random 162 steps were searched again on PET-MAD alone, about three times as hard and from another seed. In rev-vdW-DF2 its top was over 0.1 eV lower (about 14% of a typical barrier) in 24, and that much higher in 11. Only 10 of the lower ones were converged saddles that lead to the products, and those were at most 0.5 eV lower.", "As a test of the program alone, VASP made r²SCAN+rVV10 single points on the same structures for 1099 steps of smaller fragments without spin. Its barriers differed from our DFT code's by a mean 0.004 eV (0.6% of their mean size), and by at most 0.03."], "outcome": "The top is a saddle that was converged on DFT's forces, with a negative curvature along its mode. DFT relaxations from its two sides gave the structures before and after it. Those could stop at 0.05 eV/Å, so either may be a shelf and no true minimum.", "top_above_the_reactants_eV": {"rev-vdW-DF2": 0.56, "r²SCAN+rVV10": 0.56, "optB88-vdW": 0.52, "RPBE": 0.73, "range": "0.21 eV, 35% of their mean size (0.04 eV without RPBE)"}, "reaction_energy_eV": {"rev-vdW-DF2": -0.16, "r²SCAN+rVV10": -0.18, "optB88-vdW": -0.21, "RPBE": -0.06, "range": "0.15 eV, 98% of their mean size (0.05 eV without RPBE)", "signs": "agree"}, "rates": {"about": "By transition-state theory, at kT/h over the highest in free energy of the top and the two sides, with no tunnelling, diffusion or count of equivalent paths. Where two fragments meet, a constant is per site, and is to be multiplied by both coverages. The adsorbate's atoms vibrate harmonically on a rigid slab, with imaginary modes and those under 50 cm⁻¹ raised to that, which understates the entropy of what is loosely bound.", "°C": [200, 300, 400], "forward": {"rev-vdW-DF2_zero_point_change_to_the_top_eV": 0.0, "rev-vdW-DF2_prefactor_over_the_top_at_300_°C_per_s": "2.1e+12", "log10_rate_constant_per_s": {"rev-vdW-DF2": [6.4, 7.5, 8.2], "r²SCAN+rVV10": [6.3, 7.4, 8.1], "optB88-vdW": [6.8, 7.8, 8.5], "RPBE": [4.6, 6.0, 6.9], "range": [2.2, 1.8, 1.6], "range_without_RPBE": [0.5, 0.4, 0.4]}}, "backward": {"rev-vdW-DF2_zero_point_change_to_the_top_eV": -0.01, "rev-vdW-DF2_prefactor_over_the_top_at_300_°C_per_s": "1.2e+12", "log10_rate_constant_per_s": {"rev-vdW-DF2": [4.6, 5.9, 6.8], "r²SCAN+rVV10": [4.3, 5.7, 6.6], "optB88-vdW": [4.5, 5.8, 6.7], "RPBE": [3.8, 5.3, 6.3], "range": [0.8, 0.6, 0.5], "range_without_RPBE": [0.3, 0.2, 0.2]}}}, "in_rev-vdW-DF2": {"apart": {"Mo(acac)*": "Mo to 4 Mo; C to 1 Mo (×2); O to 2 Mo; C to 2 Mo", "Mo*": "Mo to 4 Mo", "acac*": "C to 1 Mo (×2); O to 2 Mo (×2); C to 2 Mo"}, "along_the_path": {"before": {"eV_against_the_top_on_the_structures_mesh": -0.24, "parting_Mo1–O7_Å": 2.19, "bonded": "Mo to 4 Mo; C to 1 Mo (×2); O to 2 Mo (×2); C to 2 Mo"}, "top": {"eV_against_the_top_on_the_structures_mesh": 0.0, "parting_Mo1–O7_Å": 2.84, "bonded": "Mo to 4 Mo; C to 1 Mo (×2); O to 2 Mo (×2); C to 2 Mo"}, "after": {"eV_against_the_top_on_the_structures_mesh": -0.66, "parting_Mo1–O7_Å": 4.37, "bonded": "Mo to 4 Mo; C to 1 Mo (×2); O to 2 Mo (×2); C to 2 Mo"}}, "at_the_top": {"bonds_to_the_slab_Å": {"Mo1–Mo(s)": [2.34, 2.34, 2.99, 3.11], "C6–Mo(s)": [2.25], "O7–Mo(s)": [2.11, 2.2], "C8–Mo(s)": [2.44, 2.55], "C10–Mo(s)": [2.22], "O15–Mo(s)": [2.12, 2.16]}, "own_bonds_Å": {"C2–C6": 1.51, "C6–O7": 1.42, "C6–C8": 1.47, "C8–C10": 1.46, "C10–C11": 1.51, "C10–O15": 1.41}, "bader_charge_e": -1.7, "bader_charges_e": {"Mo1": 0.01, "C2": 0.03, "C6": 0.25, "O7": -1.09, "C8": -0.24, "C10": 0.3, "C11": 0.04, "O15": -1.07}, "work_function_eV": {"clean": 4.84, "with_it": 4.05}, "d_band_centre_of_the_bonded_atoms_when_clean_eV": -0.21, "largest_move_of_a_slab_atom_Å": 0.19, "wavenumbers_cm-1": "72i 98 111 126 138 146 194 217 234 238 249 266 280 363 387 403 467 502 545 635 755 774 847 905 974 998 1011 1041 1112 1165 1205 1343 1347 1353 1401 1416 1425 1427 2887 2895 2936 2970 3013 3022 3041", "structure_Å": "Mo1 0.00 0.00 1.81; C2 0.23 4.30 3.24; H3 -0.17 3.86 4.17; H4 1.20 3.84 3.01; H5 0.39 5.38 3.40; C6 -0.75 4.08 2.10; O7 -0.88 2.70 1.77; C8 -2.01 4.83 2.16; H9 -1.93 5.76 2.73; C10 -3.39 4.36 2.10; C11 -4.37 4.83 3.15; H12 -4.25 5.90 3.34; H13 -4.22 4.27 4.09; H14 -5.41 4.65 2.82; O15 -3.61 3.02 1.71; Mo(s) 0.42 2.44 0.13; Mo(s) 1.47 0.00 -0.01; Mo(s) -0.44 -2.54 0.07; Mo(s) -1.46 -0.05 -0.02; Mo(s) -0.49 5.13 0.13; Mo(s) -2.32 2.46 0.13; Mo(s) -3.21 5.28 0.09; Mo(s) -5.00 2.65 0.09"}}, "run_times": ["a search for a fragment's poses with the learned potential PET-MAD (79 atoms): 266 s on 16 vCPUs (AMD EPYC).", "a search for a step's saddles with the learned potential PET-MAD, 2 runs (79 atoms): 882 to 1,160 s each on 16 vCPUs (AMD EPYC).", "rev-vdW-DF2 search for a saddle and its ends in our DFT code, with the learned potential PET-MAD choosing the steps, 2 runs (79 atoms): 1,089 to 1,723 s each on 16 vCPUs (AMD EPYC, Intel Xeon).", "rev-vdW-DF2 relaxation of a slab in our DFT code (64 atoms): 29 s on 16 vCPUs (AMD EPYC).", "rev-vdW-DF2 single point on a slab in our DFT code, with a search for lower electronic states, 3 runs (64 to 79 atoms): 20 to 537 s each on 16 vCPUs (AMD EPYC).", "r²SCAN+rVV10 single point on a slab in our DFT code, with a search for lower electronic states, 2 runs (64 to 79 atoms): 166 to 259 s each on 16 vCPUs (AMD EPYC, Intel Xeon).", "optB88-vdW single point on a slab in our DFT code, with a search for lower electronic states, 2 runs (64 to 79 atoms): 41 to 70 s each on 16 vCPUs (AMD EPYC).", "RPBE single point on a slab in our DFT code, with a search for lower electronic states, 2 runs (64 to 79 atoms): 45 to 78 s each on 16 vCPUs (AMD EPYC, Intel Xeon).", "searches for saddles and their ends with a learned potential, and not DFT (79 atoms): 7 s on one shared H100.", "rev-vdW-DF2 force constants of an adsorbate by finite differences in our DFT code, 3 runs (79 atoms): 498 to 1,046 s each on 16 vCPUs (AMD EPYC, Intel Xeon)."]}